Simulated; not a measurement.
{"formula": "Cs3AuO2", "space_group": "P2_1/c", "property": "electric field gradients and quadrupole couplings", "method": {"name": "r²SCAN+rVV10", "program": "dft", "known_error": "These runs use's own PAW data, which differ from the ground state's."}, "notes": ["The gradients are for atoms at rest. Vzz is the tensor's principal value of largest size. A coupling is the size of eQVzz/h, for the isotope's tabulated quadrupole moment Q (Stone, IAEA, INDC(NDS)-0833, 2021). A site's number counts its element's sites in the structure's order.", "Spin–orbit coupling is left out, which can move the gradients at and beside Au. In our tests it moved some heavy elements' by next to nothing, and Bi's in Bi₂Se₃ by over half.", "The remaining notes are on the crystal's structure and ground state.", "In our tests on compounds of Rh, Ir, Pd, Pt or Au with oxygen or a halogen, the gap in r²SCAN+rVV10 was typically 30 to 50% narrower than HSE06's, which may itself be too wide.", "With spin–orbit coupling a gap in r²SCAN+rVV10 is usually too narrow, so it needn't be nearer the real one than the gap without."], "caution": "Some of these results are doubtful; see the notes after them.", "values": {"sites": {"Cs1": {"Vzz_1e21_V_per_m2": 6.65, "asymmetry": 0.35, "isotope": "133Cs", "quadrupole_coupling_size_MHz": 0.551, "highest_NQR_line_MHz": 0.117}, "Cs2": {"Vzz_1e21_V_per_m2": 6.51, "asymmetry": 0.14, "isotope": "133Cs", "quadrupole_coupling_size_MHz": 0.54, "highest_NQR_line_MHz": 0.115}, "Cs3": {"Vzz_1e21_V_per_m2": 8.07, "asymmetry": 0.05, "isotope": "133Cs", "quadrupole_coupling_size_MHz": 0.669, "highest_NQR_line_MHz": 0.143}, "Cs4": {"Vzz_1e21_V_per_m2": -12.7, "asymmetry": 0.83, "isotope": "133Cs", "quadrupole_coupling_size_MHz": 1.05, "highest_NQR_line_MHz": 0.209}, "Cs5": {"Vzz_1e21_V_per_m2": 15.9, "asymmetry": 0.6, "isotope": "133Cs", "quadrupole_coupling_size_MHz": 1.32, "highest_NQR_line_MHz": 0.272}, "Cs6": {"Vzz_1e21_V_per_m2": -3.87, "asymmetry": 0.4, "isotope": "133Cs", "quadrupole_coupling_size_MHz": 0.321, "highest_NQR_line_MHz": 0.068}, "Cs7": {"Vzz_1e21_V_per_m2": 8.99, "asymmetry": 0.28, "isotope": "133Cs", "quadrupole_coupling_size_MHz": 0.745, "highest_NQR_line_MHz": 0.158}, "Cs8": {"Vzz_1e21_V_per_m2": -7.63, "asymmetry": 0.55, "isotope": "133Cs", "quadrupole_coupling_size_MHz": 0.633, "highest_NQR_line_MHz": 0.131}, "Cs9": {"Vzz_1e21_V_per_m2": -7.82, "asymmetry": 0.37, "isotope": "133Cs", "quadrupole_coupling_size_MHz": 0.649, "highest_NQR_line_MHz": 0.137}, "Au1": {"Vzz_1e21_V_per_m2": -59.7, "asymmetry": 0.04, "Vzz_axis": "towards a neighbouring O", "isotope": "197Au", "quadrupole_coupling_size_MHz": 790, "highest_NQR_line_MHz": 395}, "Au2": {"Vzz_1e21_V_per_m2": -59.1, "asymmetry": 0.08, "Vzz_axis": "towards a neighbouring O", "isotope": "197Au", "quadrupole_coupling_size_MHz": 781, "highest_NQR_line_MHz": 391}, "Au3": {"Vzz_1e21_V_per_m2": -59.4, "asymmetry": 0.02, "Vzz_axis": "towards a neighbouring O", "isotope": "197Au", "quadrupole_coupling_size_MHz": 786, "highest_NQR_line_MHz": 393}, "O1": {"Vzz_1e21_V_per_m2": 10.0, "asymmetry": 0.2, "isotope": "17O", "quadrupole_coupling_size_MHz": 6.22, "highest_NQR_line_MHz": 1.85}, "O2": {"Vzz_1e21_V_per_m2": 10.3, "asymmetry": 0.1, "isotope": "17O", "quadrupole_coupling_size_MHz": 6.35, "highest_NQR_line_MHz": 1.9}, "O3": {"Vzz_1e21_V_per_m2": 10.5, "asymmetry": 0.24, "isotope": "17O", "quadrupole_coupling_size_MHz": 6.5, "highest_NQR_line_MHz": 1.93}, "O4": {"Vzz_1e21_V_per_m2": 10.8, "asymmetry": 0.1, "isotope": "17O", "quadrupole_coupling_size_MHz": 6.68, "highest_NQR_line_MHz": 2.0}, "O5": {"Vzz_1e21_V_per_m2": 10.2, "asymmetry": 0.24, "isotope": "17O", "quadrupole_coupling_size_MHz": 6.32, "highest_NQR_line_MHz": 1.88}, "O6": {"Vzz_1e21_V_per_m2": 10.3, "asymmetry": 0.17, "isotope": "17O", "quadrupole_coupling_size_MHz": 6.38, "highest_NQR_line_MHz": 1.9}}}, "structure": {"cell": {"a": 10.098, "b": 19.676, "c": 13.823, "beta": 132.58}, "sites": [["Cs", "4e", 0.0472, 0.0898, 0.078], ["Cs", "4e", 0.0799, 0.0894, 0.5733], ["Cs", "4e", 0.1534, 0.2489, 0.7765], ["Cs", "4e", 0.2353, 0.0706, 0.9138], ["Cs", "4e", 0.2404, 0.5961, 0.2982], ["Cs", "4e", 0.2618, 0.5862, 0.7944], ["Cs", "4e", 0.3399, 0.7441, -0.0017], ["Cs", "4e", 0.4047, 0.2333, 0.6387], ["Cs", "4e", 0.432, 0.5629, 0.1332], ["Au", "4e", 0.099, 0.7486, 0.1135], ["Au", "4e", 0.2407, 0.0786, 0.409], ["Au", "4e", 0.4425, 0.5795, 0.6391], ["O", "4e", 0.0645, 0.1803, 0.9137], ["O", "4e", 0.0672, 0.0055, 0.3645], ["O", "4e", 0.2625, 0.6765, 0.1406], ["O", "4e", 0.282, 0.508, 0.6165], ["O", "4e", 0.398, 0.1531, 0.8343], ["O", "4e", 0.4167, 0.1503, 0.4542]], "relaxed_in": "r²SCAN+rVV10", "starting_structure": "a measured one from the Crystallography Open Database"}, "ground_state": {"method": "r²SCAN+rVV10", "program": "dft", "energy_above_hull_meV_per_atom": 0, "magnetic_order": "none"}, "notes_on_the_results": {"notes": ["By Löwdin's projections in the DFT code, Au1's d orbitals hold 9.43 electrons, and dxy + dx²−y² − (dxz + dyz)/2 − dz² is +0.41, with z along the axis of Vzz; Au2's d orbitals hold 9.43 electrons, and dxy + dx²−y² − (dxz + dyz)/2 − dz² is +0.40, with z along the axis of Vzz; Au3's d orbitals hold 9.43 electrons, and dxy + dx²−y² − (dxz + dyz)/2 − dz² is +0.41, with z along the axis of Vzz. These counts move charge from anions to cations, so they compare only between sites with like neighbours, and to about 0.03 electron. A positive imbalance makes Vzz more positive, but uneven p orbitals, which aren't counted, often outweigh it.", "The gradient at Au1, Au2 and Au3 is less sure than the known error says. Those of linear gold(I) were 11 to 38% too small, and those of square-planar gold(III) up to 1.9 mm/s off, most of all where the measured one is near zero.", "Where the asymmetry is near 1, Vzz's sign and axis say little.", "The remaining notes are on the crystal's structure and ground state.", "An estimate puts this formula's other structure higher. It rests on a stored DFT result in the DFT code's r²SCAN, shifted by a fit to the scale of the DFT code's r²SCAN+rVV10. Only the shift depends on a structure that a learned potential relaxed.", "The ground state's band edges weren't searched for again with spin–orbit coupling, so its gap with that may be too wide."]}, "run_times": {"this_property": ["r²SCAN+rVV10 single point with electric field gradients (72 atoms, 18 k-points): 46 s on 16 vCPUs (Intel Xeon).", "r²SCAN+rVV10 single point (72 atoms, 18 k-points): 3.6 min on 16 vCPUs (Intel Xeon).", "Together these used 69 vCPU-minutes."]}}